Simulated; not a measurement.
{"formula": "ScPd4Au4", "space_group": "I4/mmm", "property": "orbital make-up of the electronic states", "method": {"name": "r²SCAN, with Löwdin's projections of the states", "program": "our DFT code", "known_error": "In our tests on 61 crystals, our DFT code and VASP agreed within 0.05 eV on a centre and 1 point on a share nine times in ten, but another choice of orbitals often changes a share by 10 to 60% of itself, and typically moves a centre by 0.1 eV, or by 0.3 for an early metal's d and 0.7 for a metal's p."}, "notes": ["Our DFT code projects the states on free atoms' orbitals, made orthogonal by Löwdin's method, and our own script averages over energy, so counts and shares are approximate.", "A shell's centre is the mean energy of the middle 80% of its filled states, over all its element's atoms, and its marks are the means around their 10% and 90% points. Its count includes its share of the bonds, so a formally empty shell has one too.", "Energies are from the Fermi level, and states are counted down to −12 eV, or −17 for Sc 3d. A shell may have gaps between its marks, so its centre is a mean and needn't be a level. Weight in a distant band can pull a mark far out, and the centre too.", "Densities of states are of both spins, and are converged to about 5%, except beside narrow peaks and in dips. Those at the Fermi level are averaged over about 0.1 eV, so beside a steep edge they take in its tail.", "The rest of the states lies in shells that aren't named, such as most elements' outer s, or in no orbital, as between the atoms. Most metals' empty p shells aren't projected on, so their neighbours' counts and shares take in part of that weight.", "The d shell of Sc is wide enough to take in part of the neighbours' states, so its weight in the filled states and at the Fermi level can be too high.", "These states are calculated without spin–orbit coupling, which would split Au 5d."], "values": {"filled_shells": {"Sc 3d": {"electrons_per_atom": 1.8, "centre_eV": -3.17, "lower_mark_eV": -6.1, "upper_mark_eV": -0.7}, "Pd 4d": {"electrons_per_atom": 9.4, "centre_eV": -2.37, "lower_mark_eV": -4.7, "upper_mark_eV": -0.9}, "Au 5d": {"electrons_per_atom": 9.7, "centre_eV": -4.58, "lower_mark_eV": -6.1, "upper_mark_eV": -2.2}}, "states_at_the_fermi_level_per_eV_per_atom": 0.33, "mean_states_per_eV_per_atom_in_ranges_from_the_fermi_level": {"−1.5 to 0 eV": 1.0, "−0.3 to 0 eV": 0.37, "0 to 0.3 eV": 0.28, "0 to 1.5 eV": 0.35}, "shares_at_the_fermi_level_percent": {"Pd 4d": 39, "Au 5d": 12, "Sc 3d": 11, "the rest": 37}, "states_at_the_fermi_level_per_eV_per_atom_of_its_element": {"Sc 3d": 0.34, "Pd 4d": 0.29, "Au 5d": 0.093}}, "structure": {"cell": {"a": 8.447, "c": 4.132}, "sites": [["Sc", "2a", 0, 0, 0], ["Pd", "8i", 0.331, 0, 0], ["Au", "8h", 0.3328, 0.3328, 0]], "relaxed_in": "r²SCAN", "starting_structure": "a calculated one, made by putting other elements into a structure from the Materials Project or the Crystallography Open Database and relaxing it with the learned potential PET-OMat"}, "ground_state": {"method": "r²SCAN", "program": "our DFT code", "energy_above_hull_meV_per_atom": 7, "magnetic_order": "none"}, "notes_on_the_results": {"notes": ["Within 1.5 eV of the Fermi level the density of states, per eV and atom and averaged over about 0.1 eV, is highest (1.66) at the lower end of that range. Within 1.5 eV of the Fermi level it is lowest (0.22) at +0.50 eV."]}, "run_times": {"this_property": ["Our DFT code, r²SCAN single point with density of states (9 atoms, 10×10×10 k-mesh, 18×18×18 k-mesh for the density of states): 42 s on 16 vCPUs (AMD EPYC)."]}}